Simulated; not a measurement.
{"formula": "Sr2GaSi", "space_group": "P2_1/m", "property": "electric field gradients and quadrupole couplings", "method": {"name": "r²SCAN", "program": "dft", "known_error": "In our tests on 74 crystals, 83 quadrupole couplings of various elements lay typically 10% from the measured ones, and within 25% four times in five, though small ones can be far off."}, "notes": ["The gradients are for atoms at rest. Vzz is the tensor's principal value of largest size. A coupling is the size of eQVzz/h, for the isotope's tabulated quadrupole moment Q (Stone, IAEA, INDC(NDS)-0833, 2021). A site's number counts its element's sites in the structure's order."], "caution": "Some of these results are doubtful; see the notes after them.", "structure": {"cell": {"a": 6.346, "b": 4.211, "c": 9.236, "beta": 107.55}, "sites": [["Sr", "2e", 0.2071, 0.25, 0.4286], ["Sr", "2e", 0.713, 0.25, 0.9312], ["Ga", "2e", 0.6545, 0.25, 0.2808], ["Si", "2e", 0.1579, 0.25, 0.7815]], "relaxed_in": "r²SCAN", "starting_structure": "a calculated one from the Alexandria database"}, "values": {"sites": {"Sr1": {"Vzz_1e21_V_per_m2": 0.82, "asymmetry": 0.87, "isotope": "87Sr", "quadrupole_coupling_size_MHz": 6.04, "highest_NQR_line_MHz": 0.942}, "Sr2": {"Vzz_1e21_V_per_m2": -1.19, "asymmetry": 0.74, "isotope": "87Sr", "quadrupole_coupling_size_MHz": 8.76, "highest_NQR_line_MHz": 1.39}, "Ga": {"Vzz_1e21_V_per_m2": -1.57, "asymmetry": 0.86, "Vzz_axis": "at 55° to its shortest bond (to Si)", "isotope": "69Ga", "quadrupole_coupling_size_MHz": 6.5, "highest_NQR_line_MHz": 3.63}, "Si": {"Vzz_1e21_V_per_m2": 0.94, "asymmetry": 0.4}}}, "ground_state": {"method": "r²SCAN", "program": "dft", "energy_above_hull_meV_per_atom": 12, "magnetic_order": "none"}, "notes_on_the_results": {"notes": ["By Löwdin's projections, Ga's p orbital along the axis of Vzz holds 0.85 electrons, and the two across it 0.78 each on average. These counts move charge from anions to cations, so they compare only between sites with like neighbours, and to about 0.03 electron. In our tests an imbalance of under 0.2 electron followed the gradient poorly.", "At Sr1, Sr2 and Si, a coarser mesh of k-points may change the gradient by up to a quarter, or by 0.04 × 10²¹ V/m² where it is small.", "Where the asymmetry is near 1, Vzz's sign and axis say little.", "The remaining notes are on the crystal's structure and ground state.", "Another structure of this formula, one from the Materials Project in space group Amm2, lies 9 meV per atom below the crystal."]}, "run_times": {"this_property": ["r²SCAN single point with electric field gradients, 2 runs (8 atoms): 14 s (864 k-points) and 25 s (1,694 k-points) on 16 vCPUs (AMD EPYC).", "r²SCAN single point (8 atoms, 378 k-points): 13 s on 16 vCPUs (AMD EPYC).", "Together these used 14 vCPU-minutes."]}}